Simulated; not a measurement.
{"title": "On bare CaO(100), one Ca atom takes 1 HCOO", "sort": "removal by an acid", "process": "A model of a step in thermal atomic layer etching. Materials and reagents are varied systematically, so this pair needn't be a known or workable etch.", "surface": "bare CaO(100). The reacting atom is one of the top Ca atoms, chosen for its low coordination. It starts with 5 O as neighbours.", "notation": "Each energy is that of its equation's right side less the left, so it's negative where energy is released. What isn't in square brackets is a gas.", "series": [{"series": "On oxides, a metal atom takes 1 HCOO", "what_changes": "the surface", "here": "bare CaO(100)"}, {"series": "On the (100) face of a rock-salt oxide, a metal atom takes 1 HCOO", "what_changes": "the compound", "here": "CaO"}, {"series": "On bare CaO(100), one Ca atom takes 1 of an anionic ligand", "what_changes": "the ligand", "here": "HCOO"}, {"series": "On bare CaO(100), one Ca atom takes one HCOO after another", "what_changes": "their number", "here": 1}], "method": {"slab": "The slab was cut from the crystal, at r²SCAN+rVV10's lattice, as a stoichiometric and nonpolar one whose ending the learned potential PET-MAD chose. Both its sides were relaxed in r²SCAN+rVV10 before its lowest atoms were held. For this record DFT relaxed all but the 24 held atoms of the slab's 96 (Ca₄₈O₄₈), in a periodic cell of 12.19 by 12.19 Å at 67° (1.37 nm²) that is 27.5 Å high.", "dft": "Plane-wave PAW DFT in our DFT code, with a cutoff of 570 eV (around which the plane waves fade out), the Γ point alone, Gaussian smearing of 0.02 eV and a dipole correction. Each gas is one molecule in a box, at the same cutoff. Structures were converged on r²SCAN+rVV10's own forces, to 0.03 eV/Å unless a doubt says otherwise, by our optimiser, in which a learned potential only chooses the next point. Each energy is then a single point with a search for lower electronic states, magnetic ones included. The values in HSE06-D3(BJ), rev-vdW-DF2, RPBE and ωB97M-V are such single points on r²SCAN+rVV10's structures, and not those methods' own minima or saddles. RPBE has no dispersion term, so can put a state that dispersion binds, as it does a large adsorbed molecule, far too high.", "search": "Each changed surface was searched with the potential PET-MAD-S 1.6, learned from r²SCAN without spin, with D3(BJ) added, in 432 relaxations from random starts, short hot dynamics, ligands placed anew, hops of anions and hops of protons. Only forms in which every ligand is whole and bonded to the reacting atom, and no other metal atom has moved by over 1.6 Å, were counted. Those counts include a deeper search, from new starts and with more moves of anions, for the surface with 1 HCOO on its Ca atom and 1 H on its O atoms. Molecules' shapes and spins were searched with the learned potential OrbMol-v2. DFT relaxed the lowest one or few of each, and its own lowest is given. A lower form may exist."}, "known_errors": ["This sort missed our check against whether acetylacetone etches oxide powders continuously, a little or not at all, which tests only an order. Over 9 cases, the energy of an atom's whole removal from one flat face in r²SCAN+rVV10 put 7 of 20 like pairs (35%) in the measured order, where the mark was 75% and chance gives 50%. So these energies alone don't tell which oxides an acid etches. No other acid was tested. Split afterwards, 4 of 6 pairs of one valence were right, but only 3 of the other 14. The likely reason is that these energies lack the entropy of the gas that is used up, and so favour a metal that takes more ligands.", "A search with twice the effort and another seed led DFT to a form of one of the changed surfaces over 0.1 eV lower in 11 of 46 repeated cases (by up to 1.33 eV). Those repeats were made without any deeper search. On halides, slabs with 1.5 to 2.1 times the atoms changed 12 cases' energies by 0.076 eV on average (2.1% of their mean size), and by at most 0.22. VASP, on the same structures and where it found the same total moments, changed 26 cases' energies by 0.035 eV on average (1.3% of their mean size), and by at most 0.18. A finer k-mesh changed 24 cases' energies by 0.007 eV on average (0.2% of their mean size), and by at most 0.08.", "With two or more ligands on the atom, one search alone can miss a far lower form. ", "Molecules and crystals passed our check of the changes between like cases, against measured or tabulated enthalpies, which include the vibrations that these energies lack. r²SCAN+rVV10's mean errors, with their shares of the enthalpies' mean size, were 0.17 eV (5%) for 19 sublimations of halides, 0.10 eV (9%) for 13 gaseous dimers and adducts, 0.31 eV (33%) for 9 gas reactions that each exchange two to four F for Cl (half of it from InF₃ alone) and 0.33 eV (35%) for 4 reactions that form gaseous acetylacetonates. In the first two groups its values mostly lie above the enthalpies. On r²SCAN+rVV10's structures the four shares were 4, 8, 50 and 52% in HSE06-D3(BJ); 11, 10, 39 and 46% in rev-vdW-DF2; 43, 42, 41 and 53% in RPBE; 4, 5, 35 and 24% in ωB97M-V.", "Energies are electronic ones, extrapolated to no smearing, with no zero-point, thermal or entropy terms and no spin–orbit coupling. They hold for this slab and coverage, and the slab's size wasn't varied for this case.", "These are differences between minima. No barrier was calculated, nor any decomposition of the ligands, and each gas is the one written molecule, though some would condense or form larger ones."], "values": [{"quantity": "energy to take up the last ligand from its acid", "definition": "[the starting surface] + HCOOH → [the surface with 1 HCOO on its Ca atom and 1 H on its O atoms]", "eV": {"r²SCAN+rVV10": -2.32, "HSE06-D3(BJ)": -2.38, "rev-vdW-DF2": -2.07, "RPBE": -1.61, "ωB97M-V": -2.3}, "agreement": "The 4 methods with dispersion agree on the sign, and span 0.31 eV, or 13% of r²SCAN+rVV10's value. RPBE, without dispersion, has the same sign as r²SCAN+rVV10."}], "states": {"about": "All of these are r²SCAN+rVV10's, unless a key names another method. An atom's number is its place in the cell, and a bonded neighbour is any atom within about 1.3 times the sum of the covalent radii. A slab's gap and edges are those of the whole thin slab at its k-points, surface states and underside included, so they aren't the material's own. The dipole is the whole cell's, and is positive where its positive end is on top. Numbers differ from state to state. Positions are those of the reacting atom, its ligands and their bonded neighbours, or of the atoms around a vacancy, with the vacuum along +z.", "each": [{"state": "the starting surface", "formula": "Ca₄₈O₄₈", "bonded_neighbours_Å": {"Ca41": "O55 2.35, O77 2.39, O81 2.39, O76 2.39, O79 2.39"}, "bonds_that_tie_it_to_the_surface_Å": {"Ca41": [2.35, 2.39, 2.39, 2.39, 2.39]}, "bader_charges_e": {"Ca41": 1.54}, "gap_eV": {"r²SCAN+rVV10": 3.33, "HSE06-D3(BJ)": 4.01}, "band_edges_from_the_vacuum_eV": {"r²SCAN+rVV10": {"highest_filled": -4.25, "lowest_empty": -0.92}, "HSE06-D3(BJ)": {"highest_filled": -4.85, "lowest_empty": -0.83}}, "dipole_e_Å": 0.01, "positions_Å": "Ca41 8.44 5.63 13.12; O55 8.44 5.63 10.77; O76 10.78 5.16 13.09; O77 8.91 7.97 13.09; O79 7.97 3.28 13.09; O81 6.09 6.09 13.09"}, {"state": "the surface with 1 HCOO on its Ca atom and 1 H on its O atoms", "formula": "Ca₄₈CH₂O₅₀", "other_starts_relaxed_by_dft_lie_higher_by_eV": [0.0, 0.0], "bonded_neighbours_Å": {"Ca41": "O77 2.31, O97 2.37, O81 2.42, O76 2.43, O55 2.48, O79 2.56", "H101": "O79 0.98, Ca42 2.44"}, "bonds_that_tie_it_to_the_surface_Å": {"Ca41": [2.31, 2.42, 2.43, 2.48, 2.56]}, "ligands'_bonds_to_metal_atoms_Å": ["HCOO: O97–Ca41 2.37, O99–Ca42 2.39"], "rise_from_its_starting_place_Å": 0.13, "bader_charges_e": {"Ca41": 1.56, "O97": -1.31, "O99": -1.32, "sum over the ligands": -0.87}, "gap_eV": {"r²SCAN+rVV10": 3.39, "HSE06-D3(BJ)": 4.08}, "band_edges_from_the_vacuum_eV": {"r²SCAN+rVV10": {"highest_filled": -4.83, "lowest_empty": -1.44}, "HSE06-D3(BJ)": {"highest_filled": -5.45, "lowest_empty": -1.38}}, "dipole_e_Å": -0.42, "positions_Å": "Ca41 8.46 5.74 13.25; Ca42 10.44 2.79 13.23; O55 8.43 5.61 10.78; O76 10.81 5.17 13.06; O77 8.91 8.00 13.08; O79 7.89 3.25 13.13; O81 6.07 6.10 13.07; O97 8.50 5.11 15.54; C98 9.17 4.16 16.01; O99 9.50 3.10 15.41; H100 9.50 4.25 17.07; H101 8.19 3.29 14.06"}, {"state": "HCOOH", "formula": "CH₂O₂", "bonded_neighbours_Å": {"H1": "O2 0.97"}, "bader_charges_e": {"H1": 0.59, "O4": -1.21}}]}, "run_times": ["r²SCAN+rVV10 relaxation in our DFT code, with the learned potential PET-MAD choosing the steps, 4 runs (96 to 101 atoms): 33 to 104 s each on 16 vCPUs (AMD EPYC, Intel Xeon).", "r²SCAN+rVV10 single point in our DFT code, with a search for lower electronic states, 4 runs (96 to 101 atoms): 51 to 306 s each on 16 vCPUs (AMD EPYC, AMD EPYC 9755, Intel Xeon).", "search for low forms with the learned potential PET-MAD and D3(BJ), 4 runs (97 to 101 atoms): 950 to 1,705 s each on 16 vCPUs (AMD EPYC, Intel Xeon).", "search for low forms with the learned potential PET-MAD and D3(BJ) (96 atoms): 1,881 s on 32 vCPUs (AMD EPYC).", "rev-vdW-DF2 single point in our DFT code, with a search for lower electronic states, 2 runs (96 to 101 atoms): 46 to 80 s each on 16 vCPUs (AMD EPYC, AMD EPYC 9755).", "RPBE single point in our DFT code, with a search for lower electronic states, 2 runs (96 to 101 atoms): 28 to 78 s each on 16 vCPUs (AMD EPYC, Intel Xeon).", "HSE06-D3(BJ) single point in our DFT code, with a search for lower electronic states (96 atoms): 23 s on one H200.", "ωB97M-V single point in our DFT code, with a search for lower electronic states (96 atoms): 26 s on one H200.", "HSE06-D3(BJ) single point in our DFT code, with a search for lower electronic states (101 atoms): 22 s on one H100.", "ωB97M-V single point in our DFT code, with a search for lower electronic states (101 atoms): 31 s on one H100.", "search for a molecule's low forms with the learned potential OrbMol-v2 (5 atoms): 11 s on 8 vCPUs (AMD EPYC).", "r²SCAN+rVV10 relaxation of a molecule in our DFT code, with the learned potential OrbMol-v2 choosing the steps (5 atoms): 16 s on 16 vCPUs (AMD EPYC).", "r²SCAN+rVV10 single point of a molecule in our DFT code, with a search for lower electronic states (5 atoms): 40 s on 8 vCPUs (AMD EPYC).", "rev-vdW-DF2 single point of a molecule in our DFT code, with a search for lower electronic states (5 atoms): 21 s on 8 vCPUs (AMD EPYC).", "RPBE single point of a molecule in our DFT code, with a search for lower electronic states (5 atoms): 13 s on 8 vCPUs (AMD EPYC).", "HSE06-D3(BJ) single point of a molecule in our DFT code, with a search for lower electronic states (5 atoms): 28 s on 8 vCPUs (AMD EPYC).", "ωB97M-V single point of a molecule in our DFT code, with a search for lower electronic states (5 atoms): 72 s on 8 vCPUs (AMD EPYC)."]}